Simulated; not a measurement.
{"reaction": "TiH(OtBu)3 → Ti(OtBu)2 + tBuOH", "what": "Reductive elimination of H–OtBu from tris(tert-butoxo)hydridotitanium, in the gas", "ligands": {"OtBu": "tert-butoxo"}, "about": "Each species is calculated as one uncharged molecule in vacuum, in its lowest form found, whatever its form in a real solid, liquid or vapour. Molecules are chosen to fill series, and some have never been made.", "series": ["Reductive elimination of H–X from TiHX3, in the gas"], "method": {"program": "The DFT code, in Gaussian basis sets, with all electrons and scalar relativity (X2C).", "structures": "Shapes, conformers and spins were searched with the learned potential OrbMol-v2. The lowest few of each spin were then relaxed in PBE0-D3(BJ), which also gave the harmonic vibrations. That used x2c-TZVPPall on C and H, and the energies' basis on other atoms.", "energies": "Single points on those structures, each with a search for lower electronic states, in x2c-TZVPPall (quadruple zeta from K on) with added diffuse functions, and with no counterpoise correction. Open shells are unrestricted, and so is a singlet where that lowers it. Each species has the spin that is lowest in ωB97M-V, which is the main method. ωB97M(2) is a double hybrid. Its second-order term can fail badly for a partly filled d shell, above all in the first row.", "CCSD(T)": "On restricted Hartree–Fock orbitals, in x2c-TZVPPall, plus MP2's change on going to x2c-QZVPPall with added diffuse functions. Hf to Hg instead have cc-pwCVTZ-PP and cc-pwCVQZ-PP, with core potentials. The valence is correlated, with any shells just under it, and the rest is frozen. It isn't extrapolated to a complete basis.", "thermal_terms": "An ideal gas at 1 bar, of rigid rotors with PBE0-D3(BJ)'s unscaled harmonic vibrations. The entropy of modes under about 100 cm⁻¹ is damped by Grimme's formula. Only one conformer counts, so entropies and free energies of floppy molecules are rough. All the methods share these terms, and the spin–orbit shift.", "charges_and_bond_orders": "Intrinsic charges and spin populations come from the DFT code's own form of intrinsic atomic orbitals, and bond orders are Wiberg–Mayer indices in similar orbitals.", "spin_orbit_coupling": "Only degenerate radicals' first-order lowering is counted, from their PBE0 orbitals, or for a free atom from the DFT code's built-in PBE atom."}, "check_against_measurements": "This reaction counts as unchecked, as the check had too few cases like it. On 16 measured enthalpies of reductive elimination (of H2, CH4, SiH4 or a halogen, mostly from groups 13 and 14), ωB97M-V is off by a mean of 11 kJ/mol (3.7%), and passes the marks that were set beforehand.", "check_of_the_search": "Of 139 random reactions that were searched again, with 2.5 times the effort and other random starts, 0 of 263 species and 2 of 32 saddles came out over 4 kJ/mol lower. The largest fall in a barrier was 41 kJ/mol (13%). The reaction enthalpies moved by a mean of 0.1 kJ/mol (0.04%). That leaves out 1 whose repeat hadn't ended.", "doubts": ["Some of these results are doubtful; see the notes after them."], "products_less_reactants": {"enthalpy_at_298_K_kJ_per_mol": {"ωB97M-V": 270.6, "PBE0-D3(BJ)": 270.4, "r²SCAN-D4": 304.0, "ωB97M(2)": 283.7, "CCSD(T)": 300.6}, "agreement": "The 5 values agree on its sign. They span 34 kJ/mol, or 12% of ωB97M-V's.", "its_parts_kJ_per_mol": {"ωB97M-V electronic energy": 264.0, "spin–orbit shift": 0.0, "PBE0-D3(BJ) zero-point energy": 6.7, "heating to 298 K": 0.0}, "PBE0-D3(BJ)_entropy_at_298_K_J_per_mol_K": 217, "ωB97M-V_Gibbs_energy_at_1_bar_kJ_per_mol": {"298 K": 206, "500 K": 158, "700 K": 111}, "D3(BJ)_dispersion's_part_of_PBE0's_value_kJ_per_mol": 28.4}, "barrier": {"path": "One step, in the reactant's spin, in which a hydrogen moves from the centre to the ligand, which leaves. No other mechanism was searched, and one may be faster. No saddle in the product's spin was searched, nor the crossing to it, so the real rate may be higher or lower by powers of ten.", "search": "It's the lowest found in 48 tries with the learned potential OrbMol-v2, refined in PBE0-D3(BJ). Only the potential's own saddle, which lies close by, was followed downhill to both sides.", "check_against_measurements": "This reaction counts as unchecked, as the check had too few cases like it. A check on 9 measured activation energies (of β-hydride elimination from alkyls of B, Al and Ga, and of the decay of SiH4, Si2H6 and GeH4) missed its marks, as only 5 gave a saddle in PBE0. With ωB97M-V added for such saddles, 9 of the same cases give one, and ωB97M-V is off by a mean of 10 kJ/mol (6.3%), and most on Si2H6, whose saddle lies under its products. Its changes between like molecules are 83% off, and too few are clear for a verdict.", "notes": ["The saddle is a singlet, and leads to products of that spin or to their complex. Reaching the triplet product needs a change of spin, and a saddle in that spin may lie lower.", "In enthalpy the saddle lies below the separate products, so parting those takes more than this barrier."], "from_the_separate_reactants_to_the_saddle_without_tunnelling": {"enthalpy_at_298_K_kJ_per_mol": {"ωB97M-V": 232.2, "PBE0-D3(BJ)": 238.0, "r²SCAN-D4": 248.3, "ωB97M(2)": 241.1, "CCSD(T)": 236.3}, "agreement": "The 5 values agree on its sign. They span 16 kJ/mol, or 7% of ωB97M-V's.", "its_parts_kJ_per_mol": {"ωB97M-V electronic energy": 236.9, "spin–orbit shift": 0.0, "PBE0-D3(BJ) zero-point energy": -5.0, "heating to 298 K": 0.3}, "PBE0-D3(BJ)_entropy_at_298_K_J_per_mol_K": 22, "ωB97M-V_Gibbs_energy_at_1_bar_kJ_per_mol": {"298 K": 226, "500 K": 221, "700 K": 218}, "D3(BJ)_dispersion's_part_of_PBE0's_value_kJ_per_mol": 7.5}, "saddle_in_PBE0-D3(BJ)": {"imaginary_wavenumber_cm⁻¹": 1169, "breaking": [{"bond": "Ti–H", "length_Å": 1.865, "order": 0.45}, {"bond": "Ti–O", "length_Å": 1.937, "order": 0.63}], "forming": [{"bond": "O–H", "length_Å": 1.18, "order": 0.47}], "moving_hydrogen's_intrinsic_charge_e": 0.15, "centre's_intrinsic_charge_e": 0.91, "atoms_Å": "Ti 0.000 0.000 0.000; H -1.057 1.484 -0.395; C -0.251 -1.635 -3.592; C 0.751 -1.849 -2.466; C 2.170 -1.594 -2.954; C 0.625 -3.256 -1.897; O 0.467 -0.930 -1.446; H -1.267 -1.785 -3.222; H -0.173 -0.616 -3.974; H -0.070 -2.331 -4.413; H 2.259 -0.575 -3.335; H 2.439 -2.288 -3.753; H 2.878 -1.717 -2.133; H 1.327 -3.391 -1.071; H 0.837 -4.008 -2.659; H -0.386 -3.419 -1.519; C 0.297 -1.723 3.579; C -0.850 -1.618 2.584; C -1.178 -2.984 1.998; C -2.080 -1.010 3.245; O -0.451 -0.769 1.541; H 1.183 -2.131 3.088; H 0.032 -2.373 4.415; H 0.546 -0.736 3.972; H -0.301 -3.399 1.498; H -1.981 -2.893 1.263; H -1.497 -3.680 2.777; H -2.879 -0.896 2.511; H -1.841 -0.025 3.650; H -2.439 -1.642 4.059; C -1.145 4.038 -0.148; C -0.224 3.144 0.664; C -0.838 2.791 2.007; C 1.146 3.771 0.831; O -0.009 1.935 -0.095; H -2.111 3.554 -0.303; H -1.316 4.980 0.376; H -0.704 4.255 -1.121; H -1.799 2.292 1.873; H -0.995 3.694 2.600; H -0.181 2.119 2.563; H 1.806 3.104 1.386; H 1.061 4.711 1.379; H 1.594 3.974 -0.142"}}, "rates": {"method": "Transition-state theory for this one path, with no tunnelling or recrossing. It's capped where the step or its reverse would outrun the collisions of hard spheres 5 Å across. No saddle in the product's spin was searched, nor the crossing to it, so the real rate may be higher or lower by powers of ten. It's the forward rate alone, in the high-pressure limit, so a small molecule at a reactor's pressure can be far slower, and a surface far faster. The rates aren't checked against measurements, and an error of 10 kJ/mol changes one 8-fold at 300 °C. The methods share their entropies, whose error can be tenfold too, and isn't in the spread.", "200 °C": {"log10_of_the_rate_per_s": {"ωB97M-V": -11.5, "PBE0-D3(BJ)": -12.2, "r²SCAN-D4": -13.3, "ωB97M(2)": -12.5, "CCSD(T)": -12.0}, "spread_across_methods_in_powers_of_ten": 1.8, "in_ωB97M-V": {"set_by": "the saddle", "ΔH_kJ_per_mol": 231, "log10_of_the_prefactor_of_exp(−ΔH/RT)_per_s": 14.0}}, "300 °C": {"log10_of_the_rate_per_s": {"ωB97M-V": -7.0, "PBE0-D3(BJ)": -7.5, "r²SCAN-D4": -8.5, "ωB97M(2)": -7.8, "CCSD(T)": -7.4}, "spread_across_methods_in_powers_of_ten": 1.5, "in_ωB97M-V": {"set_by": "the saddle", "ΔH_kJ_per_mol": 231, "log10_of_the_prefactor_of_exp(−ΔH/RT)_per_s": 14.0}}, "400 °C": {"log10_of_the_rate_per_s": {"ωB97M-V": -3.8, "PBE0-D3(BJ)": -4.2, "r²SCAN-D4": -5.1, "ωB97M(2)": -4.5, "CCSD(T)": -4.1}, "spread_across_methods_in_powers_of_ten": 1.3, "in_ωB97M-V": {"set_by": "the saddle", "ΔH_kJ_per_mol": 230, "log10_of_the_prefactor_of_exp(−ΔH/RT)_per_s": 14.0}}}, "species": [{"species": "TiH(OtBu)3", "name": "tris(tert-butoxo)hydridotitanium", "formula": "C12H28O3Ti", "spin": "singlet", "starts_relaxed": {"by the learned potential": 48, "by DFT, until clearly higher": 2}, "in_PBE0-D3(BJ)": {"bonds_to_the_centre": [{"ligand": "H", "count": 1, "distances_Å": {"Ti–H": 1.707}, "bond_order": 0.84, "relaxed_force_constant_N_per_m": 169, "ligand's_intrinsic_charge_e": -0.32}, {"ligand": "OtBu", "count": 3, "distances_Å": {"Ti–O": 1.773}, "bond_order": 1.03, "relaxed_force_constant_N_per_m": 385, "ligand's_intrinsic_charge_e": -0.34}], "angles_degrees": {"H–Ti–O": [107], "O–Ti–O": [112]}, "centre's_charge_e": {"intrinsic": 1.33, "Bader": 2.18}, "dipole_moment_D": 3.2, "highest_filled_level_eV": -7.6, "orbital_gap_eV": 7.04, "zero_point_energy_kJ_per_mol": 1008.2, "entropy_at_298_K_J_per_mol_K": 643, "strongest_harmonic_infrared_bands_[cm⁻¹,km/mol]": [[667, 195], [1059, 1075], [1214, 473], [1728, 341], [3138, 261]], "atoms_Å": "Ti 0.000 0.000 0.000; H -1.642 -0.070 -0.461; C 1.845 -0.641 -3.627; C 1.958 -1.025 -2.160; C 3.307 -0.605 -1.594; C 1.735 -2.518 -1.970; O 0.951 -0.325 -1.461; H 0.861 -0.911 -4.012; H 1.978 0.435 -3.747; H 2.605 -1.154 -4.221; H 3.442 0.472 -1.700; H 4.122 -1.109 -2.116; H 3.367 -0.860 -0.534; H 1.771 -2.773 -0.909; H 2.499 -3.095 -2.494; H 0.756 -2.805 -2.358; C 2.192 -1.636 2.524; C 0.670 -1.656 2.519; C 0.148 -3.065 2.751; C 0.115 -0.692 3.558; O 0.230 -1.245 1.242; H 2.581 -2.300 1.750; H 2.582 -1.963 3.489; H 2.557 -0.625 2.329; H 0.530 -3.740 1.983; H -0.942 -3.074 2.705; H 0.460 -3.437 3.729; H -0.976 -0.697 3.531; H 0.459 0.323 3.352; H 0.439 -0.974 4.561; C 1.114 3.383 -0.752; C 0.997 2.847 0.667; C 0.223 3.812 1.551; C 2.373 2.562 1.252; O 0.277 1.633 0.632; H 0.122 3.560 -1.171; H 1.671 4.321 -0.768; H 1.630 2.660 -1.387; H -0.775 3.977 1.144; H 0.737 4.773 1.617; H 0.121 3.402 2.558; H 2.278 2.144 2.255; H 2.965 3.477 1.314; H 2.910 1.847 0.625"}}, {"species": "Ti(OtBu)2", "name": "bis(tert-butoxo)titanium", "formula": "C8H18O2Ti", "spin": "triplet", "⟨S²⟩_in_ωB97M-V": 2.004, "spins_tried": ["singlet", "triplet"], "electronic_energies_of_other_low_spins_over_this_one_kJ_per_mol": {"broken-symmetry singlet (a mixture of spins, with ⟨S²⟩ = 1.00 in ωB97M-V)": {"ωB97M-V": 27.9, "PBE0-D3(BJ)": 41.8, "r²SCAN-D4": 40.6, "ωB97M(2)": 34.0}}, "starts_relaxed": {"by the learned potential": 66, "by DFT, until clearly higher": 4}, "in_PBE0-D3(BJ)": {"bonds_to_the_centre": [{"ligand": "OtBu", "count": 2, "distances_Å": {"Ti–O": 1.808}, "bond_order": 0.91, "relaxed_force_constant_N_per_m": 382, "ligand's_intrinsic_charge_e": -0.45}], "angles_degrees": {"O–Ti–O": [168]}, "centre's_charge_e": {"intrinsic": 0.91, "Bader": 1.39}, "centre's_intrinsic_spin_population": 2.08, "dipole_moment_D": 0.26, "highest_filled_level_eV": -4.73, "orbital_gap_eV": 3.27, "zero_point_energy_kJ_per_mol": 658.6, "entropy_at_298_K_J_per_mol_K": 536, "strongest_harmonic_infrared_bands_[cm⁻¹,km/mol]": [[593, 104], [1075, 728], [1229, 543], [3046, 115], [3132, 298]], "atoms_Å": "Ti 0.000 0.000 0.000; C -2.411 -3.086 -0.324; C -1.097 -2.823 -1.049; C -1.314 -2.814 -2.556; C -0.059 -3.870 -0.666; O -0.620 -1.563 -0.665; H -2.822 -4.060 -0.597; H -3.141 -2.317 -0.581; H -2.255 -3.066 0.756; H -0.375 -2.599 -3.069; H -1.686 -3.780 -2.905; H -2.038 -2.045 -2.827; H 0.888 -3.660 -1.166; H -0.387 -4.872 -0.952; H 0.110 -3.856 0.413; C 0.936 3.711 1.232; C 1.075 2.348 1.899; C 0.231 2.287 3.165; C 2.536 2.057 2.217; O 0.611 1.372 1.006; H 1.288 4.507 1.891; H -0.109 3.903 0.983; H 1.520 3.739 0.311; H 0.315 1.301 3.625; H -0.818 2.469 2.927; H 0.557 3.036 3.890; H 2.632 1.069 2.671; H 2.942 2.797 2.908; H 3.130 2.074 1.301"}}, {"species": "tBuOH", "name": "tert-butanol", "formula": "C4H10O", "smiles": "CC(C)(C)O", "spin": "singlet"}], "notes_on_the_results": {"doubts": ["ωB97M-V's reaction energy is 30 kJ/mol below CCSD(T)'s 294 (both electronic), so the main value is unsure.", "The DFT code warned of the saddle in ωB97M-V (changed spin), so that method's value is less sure.", "The DFT code warned of the saddle in ωB97M(2) (changed spin), so that method's value is less sure.", "The DFT code warned of the saddle in r²SCAN-D4 (changed spin), so that method's value is less sure."]}, "run_times": ["search over shapes, conformers and spins, with the learned potential OrbMol-v2, 3 runs (15 to 44 atoms): 28 to 471 s each on 4 vCPUs (AMD EPYC).", "PBE0-D3(BJ) relaxations and vibrations, in the DFT code, 2 runs (29 to 44 atoms): 501 to 1,792 s each on 16 vCPUs (AMD EPYC).", "single points in four functionals, with PBE0's charges and bond orders, in the DFT code, 4 runs (29 to 44 atoms): 249 to 865 s each on 16 vCPUs (AMD EPYC).", "PBE0-D3(BJ) relaxations and vibrations, in the DFT code (15 atoms): 30 s on 4 vCPUs (AMD EPYC).", "single points in four functionals, with PBE0's charges and bond orders, in the DFT code (15 atoms): 38 s on 4 vCPUs (AMD EPYC).", "CCSD(T) in a triple-zeta basis, and MP2 in a quadruple-zeta one, in the DFT code, 3 runs (29 to 44 atoms): 196 to 311 s each on one H200.", "CCSD(T) in a triple-zeta basis, and MP2 in a quadruple-zeta one, in the DFT code (15 atoms): 28 s on 16 vCPUs (AMD EPYC).", "search for the saddle point, with the learned potential OrbMol-v2 (44 atoms): 1,186 s on 4 vCPUs (AMD EPYC).", "PBE0-D3(BJ) saddle search and vibrations, in the DFT code (44 atoms): 869 s on 16 vCPUs (AMD EPYC)."]}